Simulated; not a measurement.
{"formula": "La3Mg4Ge4", "space_group": "Immm", "property": "orbital make-up of the electronic states", "method": {"name": "r²SCAN, with Löwdin's projections of the states", "program": "our DFT code", "known_error": "In our tests on 61 crystals, our DFT code and VASP agreed within 0.05 eV on a centre and 1 point on a share nine times in ten, but another choice of orbitals often changes a share by 10 to 60% of itself, and typically moves a centre by 0.1 eV, or by 0.3 for an early metal's d and 0.7 for a metal's p."}, "notes": ["Our DFT code projects the states on free atoms' orbitals, made orthogonal by Löwdin's method, and our own script averages over energy, so counts and shares are approximate.", "A shell's centre is the mean energy of the middle 80% of its filled states, over all its element's atoms, and its marks are the means around their 10% and 90% points. Its count includes its share of the bonds, so a formally empty shell has one too.", "Energies are from the Fermi level, and states are counted down to −12 eV, or −17 for La 5d, Ge 4s and Ge 4p. A shell may have gaps between its marks, so its centre is a mean and needn't be a level. Weight in a distant band can pull a mark far out, and the centre too.", "Densities of states are of both spins, and are converged to about 5%, except beside narrow peaks and in dips. Those at the Fermi level are averaged over about 0.1 eV, so beside a steep edge they take in its tail.", "The rest of the states lies in shells that aren't named, such as most elements' outer s, or in no orbital, as between the atoms. Most metals' empty p shells aren't projected on, so their neighbours' counts and shares take in part of that weight.", "The d shell of La is wide enough to take in part of the neighbours' states, so its weight in the filled states and at the Fermi level can be too high.", "The f shell of La is empty in the free atom, so its count is mixed in from other states, and its weight in the filled states and at the Fermi level depends much on the projection."], "caution": "The crystal's structure or ground state is in some doubt; see the notes after the results.", "structure": {"cell": {"a": 4.301, "b": 8.298, "c": 14.761}, "sites": [["La", "2a", 0, 0, 0], ["La", "4j", 0.5, 0, 0.3955], ["Mg", "8l", 0, 0.3125, 0.324], ["Ge", "4h", 0, 0.2254, 0.5], ["Ge", "4i", 0, 0, 0.2318]], "relaxed_in": "r²SCAN", "starting_structure": "a calculated one from the Alexandria database"}, "values": {"filled_shells": {"La 5d": {"electrons_per_atom": 2.3, "centre_eV": -2.49, "lower_mark_eV": -7.3, "upper_mark_eV": -0.7}, "La 4f": {"electrons_per_atom": 0.2, "centre_eV": -1.55, "lower_mark_eV": -4.2, "upper_mark_eV": -0.4}, "Ge 4s": {"electrons_per_atom": 1.5, "centre_eV": -8.62, "lower_mark_eV": -9.4, "upper_mark_eV": -6.3}, "Ge 4p": {"electrons_per_atom": 3.6, "centre_eV": -2.38, "lower_mark_eV": -4.3, "upper_mark_eV": -1.1}}, "states_at_the_fermi_level_per_eV_per_atom": 0.29, "mean_states_per_eV_per_atom_in_ranges_from_the_fermi_level": {"−1.5 to 0 eV": 0.35, "−0.3 to 0 eV": 0.25, "0 to 0.3 eV": 0.45, "0 to 1.5 eV": 0.7}, "shares_at_the_fermi_level_percent": {"La 5d": 54, "Ge 4p": 12, "La 4f": 5, "Ge 4s": 3, "the rest": 26}, "states_at_the_fermi_level_per_eV_per_atom_of_its_element": {"La 5d": 0.57, "La 4f": 0.053, "Ge 4s": 0.022, "Ge 4p": 0.095}}, "ground_state": {"method": "r²SCAN", "program": "our DFT code", "energy_above_hull_meV_per_atom": 34, "magnetic_order": "ferromagnetic", "kind_of_order_is_decided_in_this_method": false}, "notes_on_the_results": {"notes": ["Within 1.5 eV of the Fermi level the density of states, per eV and atom and averaged over about 0.1 eV, is highest (1.60) at the upper end of that range. Within 1.5 eV of the Fermi level it is lowest (0.16) at −0.40 eV.", "The remaining notes are on the crystal's structure and ground state.", "The magnetic order is undecided, since a rougher run with opposed spins, which are slight within the atomic spheres, ended near or below parallel spins and wasn't followed up. DFT often gives a metal weak moments that the real one lacks, so this one's may not be real."]}, "run_times": {"this_property": ["Our DFT code, r²SCAN single point with density of states (11 atoms, 9×9×9 k-mesh, 16×16×16 k-mesh for the density of states, spin-polarised): 3.2 min on 16 vCPUs (AMD EPYC)."]}}